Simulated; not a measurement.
{"material": "amorphous Hf₃₀Nb₂₇Ti₂₃La₂₀ oxide", "nominal_atomic_percent": {"Hf": 9.88, "La": 6.59, "Nb": 8.9, "O": 67.05, "Ti": 7.58}, "how_its_cells_were_made": "The learned potential PET-MAD-S 1.6 cooled 6 melts of about 102 atoms (starting temperature 4100 to 4500 K) at 91 to 99 K/ps, with its pressure corrected to DFT's, to 45% of their starting temperature, and then to 300 K in a few ps. VASP, in r²SCAN+rVV10 without spin, then relaxed each glass's atoms and volume at 0 K. Springs kept the hot anions from pairing. So fast a quench leaves more disorder than a real glass has, and the composition may really crystallise or unmix.", "cell": "Number 3 of 6. One cell's values scatter about the glass's.", "atoms_in_the_cell": {"Hf": 10, "La": 7, "Nb": 9, "O": 69, "Ti": 8}, "structure": {"method": "A learned potential's quench, last relaxed in r²SCAN+rVV10 by our DFT code.", "cubic_cell_side_angstrom": 10.956, "positions_angstrom": {"Hf": [[10.45, 7.77, 10.55], [4.97, 9.34, 7.58], [0.14, 6.08, 7.56], [6.52, 8.11, 10.7], [6.21, 1.84, 1.85], [8.43, 5.73, 9.36], [8.54, 2.95, 7.49], [3.32, 5.73, 6.1], [3.21, 2.44, 4.05], [7.52, 5.62, 1.86]], "La": [[8.83, 9.57, 7.83], [1.18, 0.11, 9.46], [4.5, 2.28, 7.32], [0.46, 5.07, 4.04], [4.15, 5.77, 2.43], [0.17, 0.61, 5.09], [8.97, 10.31, 1.28]], "Nb": [[6.78, 4.48, 5.18], [3.01, 10.94, 1.73], [8.88, 7.35, 4.76], [8.93, 2.81, 3.61], [6.84, 0.85, 9.58], [1.18, 3.01, 7.45], [2.98, 8.14, 10.23], [3.24, 4.63, 9.56], [6.68, 1.01, 5.13]], "O": [[5.99, 6.68, 1.11], [9.77, 4.4, 8.45], [2.13, 3.9, 2.67], [0.43, 10.12, 7.25], [2.19, 9.24, 2.52], [3.97, 10.48, 3.53], [8.54, 1.67, 2.26], [3.59, 4.32, 4.64], [10.75, 2.97, 0.93], [6.3, 5.31, 3.56], [4.78, 1.68, 5.06], [1.42, 9.35, 4.89], [4.78, 10.48, 1.16], [4.32, 4.66, 0.2], [3.11, 7.25, 0.82], [4.23, 1.83, 2.33], [7.29, 9.83, 9.69], [10.01, 6.24, 5.92], [2.46, 9.82, 0.1], [3.36, 6.37, 9.21], [8.2, 7.21, 3.02], [5.49, 2.05, 10.8], [9.67, 7.27, 8.5], [6.55, 6.6, 9.22], [6.74, 2.59, 6.45], [6.95, 9.15, 1.5], [8.42, 7.38, 10.88], [8.61, 1.21, 5.03], [4.81, 8.61, 9.65], [6.75, 8.35, 7.39], [2.87, 9.51, 8.29], [7.35, 6.44, 5.59], [6.82, 2.81, 3.89], [1.08, 4.7, 6.22], [10.76, 2.72, 3.94], [8.29, 0.89, 8.18], [9.05, 4.59, 2.9], [10.12, 9.76, 10.06], [1.84, 1.2, 2.96], [2.04, 2.12, 5.74], [3.09, 4.16, 7.47], [7.52, 4.96, 7.64], [4.96, 3.94, 8.96], [10.37, 10.31, 3.2], [7.27, 2.79, 9.22], [8.61, 3.92, 5.47], [4.87, 8.15, 3.36], [10.72, 7.31, 3.81], [10.75, 8.45, 1.41], [6.56, 0.2, 3.33], [1.22, 4.68, 8.77], [4.55, 7.19, 7.02], [8.91, 9.01, 5.44], [5.28, 0.31, 8.6], [6.31, 3.79, 1.56], [7.38, 0.78, 0.43], [2.85, 6.87, 4.39], [7.74, 4.72, 10.91], [1.88, 3.87, 10.92], [10.35, 5.66, 10.6], [2.38, 1.79, 8.28], [10.49, 2.31, 6.78], [1.7, 7.19, 6.9], [0.16, 2.36, 9.22], [1.21, 7.76, 9.55], [2.2, 1.25, 0.48], [6.19, 10.62, 6.26], [5.34, 4.98, 6.31], [3.65, 9.38, 5.96]], "Ti": [[6.01, 3.79, 10.54], [0.06, 3.92, 10.24], [3.27, 8.84, 4.18], [6.3, 6.52, 7.33], [5.6, 9.67, 2.64], [1.47, 2.68, 1.45], [1.86, 9.03, 6.79], [0.44, 8.85, 3.09]]}}, "density": {"method": "The volume that VASP's r²SCAN+rVV10 gave after the learned potential's quench.", "known_error": "It was 4% from the measured density (root mean square) in 45 oxide glasses and dense films.", "g_per_cm3": 6.41}, "thermal_conductivity": {"method": "Calculated by the harmonic theory of Allen and Feldman, in r²SCAN+rVV10 without spin, by our plane-wave PAW DFT code. That relaxed the cell's atoms again at its volume, to 0.003 eV/Å, and found its force constants by perturbation theory, at 500 eV and Γ. They were interpolated to 4×4×4 wavevectors, with the long-ranged forces of the Born charges. A mode's diffusivity sums its couplings to the others by the heat flux, and we gave that sum's delta function a Gaussian's standard deviation of 1.1 meV, which is four spacings of the lower half of the modes. The modes have Bose–Einstein statistics, and the structure is frozen at every temperature. Anharmonicity, the long free paths of sound waves, any electrons' heat and a film's interfaces are left out.", "known_error": "It usually reads low, and it failed its check on films. For about 55 bulk oxide glasses at room temperature, it gave a median 0.8 of the measured value, and 0.65 to 1.1 for eight in ten. About a quarter of those were measured as diffusivities, which we multiplied by our own heat capacities. For 19 oxide and nitride films the median was 0.8 too, but that range was 0.5 to 1.6, and it predicted the changes between one laboratory's films no better than assuming none. In–Zn and In–Ga–Zn oxides read 0.45 to 0.75, and no oxide of Hf or Zr could be checked. Other temperatures are nearly unchecked, and the cold values can be much lower still, as Si₃N₄'s was at 100 K.", "cautions": ["Some of these results are doubtful; see the notes after them."], "at_300_k_w_per_m_k": 0.851, "along_x_y_and_z_at_300_k_w_per_m_k": [0.808, 0.861, 0.885], "by_temperature_w_per_m_k": {"100 K": 0.408, "150 K": 0.571, "200 K": 0.695, "250 K": 0.786, "300 K": 0.851, "400 K": 0.933, "500 K": 0.98, "600 K": 1.01}, "notes_on_the_results": {"cautions": ["In this cell, some interpolated modes away from Γ are imaginary, and are left out."]}}, "dielectric_response": {"method": "Perturbation theory in r²SCAN+rVV10 by our DFT code, on a shifted 2×2×2 mesh, with the ions' part from the harmonic modes at Γ. One soft mode can dominate that part in a cell.", "known_error": "These weren't themselves checked against measurements. In 356 oxide cells both constants were a median 2% above those of a method in VASP, whose static constant erred by about 25% against measured oxides. That one was 1.6 to 1.8 times too high for five of nine films with much La or Zr, and only 0.4 to 0.6 of the four highest measured constants, those of Nb₂O₅, SrTa₂O₆, LaLuO₃ and a bismuth borate.", "electronic_dielectric_constant": 4.78, "static_dielectric_constant": 24.4, "mean_born_charges_e": {"Hf": 5.39, "La": 4.51, "Nb": 5.68, "O": -2.52, "Ti": 4.67}}, "run_times": ["r²SCAN+rVV10 relaxation, perturbation theory with a field and Allen–Feldman sums in our DFT code (103 atoms): 708 s on 16 vCPUs (AMD EPYC)."]}